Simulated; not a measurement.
{"formula": "TiCoP", "space_group": "Pnma", "property": "shifts of the vibrations at Γ with pressure", "method": {"name": "harmonic modes at Γ, from force constants by perturbation theory in r²SCAN, in cells with 2% less and more volume, with the shape and atoms relaxed", "program": "The DFT code, with our own scripts for the modes and their slopes", "known_error": "In our only test on a metal, Sb, the slope was nearly twice the measured one, while in 14 insulators without moments, half of 62 measured slopes, all under 10 cm⁻¹ per GPa, were met within 0.4."}, "notes": ["A Grüneisen parameter is −d ln ν/d ln V, and a slope is that times the frequency over the bulk modulus, both at zero pressure and 0 K.", "In our tests, two codes' Grüneisen parameters differed by up to 0.15 for lines above 170 cm⁻¹, and mostly by up to 0.4 for those from 90 to 150, and none under 90 was compared. For a line near 90 cm⁻¹ that pressure softens fast, they were −5.9 and −4.4.", "In our tests on 20 non-magnetic metals in r²SCAN, 1.5 times the k-points along each axis changed the highest line's Grüneisen parameter by 3% or less in 18, and by 10 and 14% in the other two.", "The k-points can move a metal's low modes far: in our tests a denser mesh raised one by half in one metal, and made a large imaginary one real in another."], "caution": "Some of these results are doubtful; see the notes after them.", "values": {"highest_mode_slope_cm-1_per_GPa": 3.5, "highest_mode_gruneisen_parameter": 1.81, "least_gruneisen_parameter_of_modes_from_50_cm-1": 1.43, "modes": [{"frequency_cm-1": 155, "symmetry": "Au", "allowed_in": "neither Raman nor infrared", "gruneisen_parameter": 2.1, "slope_cm-1_per_GPa": 1.5, "kinetic_energy_and_motion": "Co 84%"}, {"frequency_cm-1": 186, "symmetry": "B1u", "allowed_in": "infrared", "gruneisen_parameter": 1.51, "slope_cm-1_per_GPa": 1.2, "kinetic_energy_and_motion": "Co 73%"}, {"frequency_cm-1": 189, "symmetry": "B3u", "allowed_in": "infrared", "gruneisen_parameter": 2.07, "slope_cm-1_per_GPa": 1.7, "kinetic_energy_and_motion": "Co 71%, Ti 26%"}, {"frequency_cm-1": 196, "symmetry": "B1g", "allowed_in": "Raman", "gruneisen_parameter": 1.65, "slope_cm-1_per_GPa": 1.4, "kinetic_energy_and_motion": "Ti 67%, P 25%"}, {"frequency_cm-1": 202, "symmetry": "Ag", "allowed_in": "Raman", "gruneisen_parameter": 1.43, "slope_cm-1_per_GPa": 1.3, "kinetic_energy_and_motion": "Co 56%, P 26%, Ti 18%"}, {"frequency_cm-1": 224, "symmetry": "B3g", "allowed_in": "Raman", "gruneisen_parameter": 1.85, "slope_cm-1_per_GPa": 1.8, "kinetic_energy_and_motion": "Co 79%"}, {"frequency_cm-1": 225, "symmetry": "B2g", "allowed_in": "Raman", "gruneisen_parameter": 2.05, "slope_cm-1_per_GPa": 2.0, "kinetic_energy_and_motion": "Co 72%, Ti 24%"}, {"frequency_cm-1": 226, "symmetry": "Ag", "allowed_in": "Raman", "gruneisen_parameter": 1.47, "slope_cm-1_per_GPa": 1.5, "kinetic_energy_and_motion": "Ti 56%, Co 23%, P 21%"}, {"frequency_cm-1": 236, "symmetry": "B2u", "allowed_in": "infrared", "gruneisen_parameter": 2.37, "slope_cm-1_per_GPa": 2.5, "kinetic_energy_and_motion": "Ti 50%, Co 49%"}, {"frequency_cm-1": 236, "symmetry": "B1g", "allowed_in": "Raman", "gruneisen_parameter": 1.84, "slope_cm-1_per_GPa": 1.9, "kinetic_energy_and_motion": "Co 81%, Ti 17%"}, {"frequency_cm-1": 237, "symmetry": "Au", "allowed_in": "neither Raman nor infrared", "gruneisen_parameter": 2.06, "slope_cm-1_per_GPa": 2.2, "kinetic_energy_and_motion": "Ti 95%"}, {"frequency_cm-1": 252, "symmetry": "Ag", "allowed_in": "Raman", "gruneisen_parameter": 1.67, "slope_cm-1_per_GPa": 1.9, "kinetic_energy_and_motion": "Ti 47%, Co 44%"}, {"frequency_cm-1": 254, "symmetry": "B1u", "allowed_in": "infrared", "gruneisen_parameter": 2.08, "slope_cm-1_per_GPa": 2.3, "kinetic_energy_and_motion": "Ti 46%, Co 46%"}, {"frequency_cm-1": 256, "symmetry": "B3u", "allowed_in": "infrared", "gruneisen_parameter": 1.86, "slope_cm-1_per_GPa": 2.1, "kinetic_energy_and_motion": "Ti 48%, Co 43%"}, {"frequency_cm-1": 256, "symmetry": "B2g", "allowed_in": "Raman", "gruneisen_parameter": 1.83, "slope_cm-1_per_GPa": 2.1, "kinetic_energy_and_motion": "Ti 40%, Co 37%, P 23%"}, {"frequency_cm-1": 257, "symmetry": "B3g", "allowed_in": "Raman", "gruneisen_parameter": 1.94, "slope_cm-1_per_GPa": 2.2, "kinetic_energy_and_motion": "Ti 92%"}, {"frequency_cm-1": 269, "symmetry": "B3u", "allowed_in": "infrared", "gruneisen_parameter": 2.03, "slope_cm-1_per_GPa": 2.4, "kinetic_energy_and_motion": "Ti 65%, Co 31%"}, {"frequency_cm-1": 271, "symmetry": "B2g", "allowed_in": "Raman", "gruneisen_parameter": 1.73, "slope_cm-1_per_GPa": 2.1, "kinetic_energy_and_motion": "Co 85%"}, {"frequency_cm-1": 273, "symmetry": "Ag", "allowed_in": "Raman", "gruneisen_parameter": 1.97, "slope_cm-1_per_GPa": 2.4, "kinetic_energy_and_motion": "Co 64%, Ti 36%"}, {"frequency_cm-1": 300, "symmetry": "B1u", "allowed_in": "infrared", "gruneisen_parameter": 2.0, "slope_cm-1_per_GPa": 2.7, "kinetic_energy_and_motion": "Ti 75%, Co 24%"}, {"frequency_cm-1": 302, "symmetry": "B2g", "allowed_in": "Raman", "gruneisen_parameter": 1.79, "slope_cm-1_per_GPa": 2.4, "kinetic_energy_and_motion": "Ti 98%"}, {"frequency_cm-1": 376, "symmetry": "B3u", "allowed_in": "infrared", "gruneisen_parameter": 1.89, "slope_cm-1_per_GPa": 3.1, "kinetic_energy_and_motion": "P 88%; stretches Co–P"}, {"frequency_cm-1": 384, "symmetry": "B1u", "allowed_in": "infrared", "gruneisen_parameter": 1.87, "slope_cm-1_per_GPa": 3.2, "kinetic_energy_and_motion": "P 75%; stretches Co–P"}, {"frequency_cm-1": 391, "symmetry": "Ag", "allowed_in": "Raman", "gruneisen_parameter": 1.96, "slope_cm-1_per_GPa": 3.4, "kinetic_energy_and_motion": "P 73%, Ti 15%; stretches Co–P"}, {"frequency_cm-1": 394, "symmetry": "B2g", "allowed_in": "Raman", "gruneisen_parameter": 1.51, "slope_cm-1_per_GPa": 2.6, "kinetic_energy_and_motion": "P 92%"}, {"frequency_cm-1": 397, "symmetry": "Au", "allowed_in": "neither Raman nor infrared", "gruneisen_parameter": 1.74, "slope_cm-1_per_GPa": 3.1, "kinetic_energy_and_motion": "P 87%; stretches Co–P"}, {"frequency_cm-1": 408, "symmetry": "B3u", "allowed_in": "infrared", "gruneisen_parameter": 1.63, "slope_cm-1_per_GPa": 3.0, "kinetic_energy_and_motion": "P 74%, Ti 22%"}, {"frequency_cm-1": 409, "symmetry": "B3g", "allowed_in": "Raman", "gruneisen_parameter": 1.74, "slope_cm-1_per_GPa": 3.2, "kinetic_energy_and_motion": "P 82%, Co 17%; stretches Co–P"}, {"frequency_cm-1": 416, "symmetry": "Ag", "allowed_in": "Raman", "gruneisen_parameter": 1.73, "slope_cm-1_per_GPa": 3.2, "kinetic_energy_and_motion": "P 70%, Ti 27%"}, {"frequency_cm-1": 423, "symmetry": "B2u", "allowed_in": "infrared", "gruneisen_parameter": 1.73, "slope_cm-1_per_GPa": 3.2, "kinetic_energy_and_motion": "P 77%, Ti 15%; stretches Co–P"}, {"frequency_cm-1": 425, "symmetry": "B2g", "allowed_in": "Raman", "gruneisen_parameter": 1.76, "slope_cm-1_per_GPa": 3.3, "kinetic_energy_and_motion": "P 78%, Ti 20%; stretches Co–P"}, {"frequency_cm-1": 425, "symmetry": "B1u", "allowed_in": "infrared", "gruneisen_parameter": 1.53, "slope_cm-1_per_GPa": 2.9, "kinetic_energy_and_motion": "P 80%, Ti 17%; stretches Co–P"}, {"frequency_cm-1": 436, "symmetry": "B1g", "allowed_in": "Raman", "gruneisen_parameter": 1.81, "slope_cm-1_per_GPa": 3.5, "kinetic_energy_and_motion": "P 73%, Ti 16%; stretches Co–P"}], "bulk_modulus_GPa": 225, "percent_change_of_axes_for_1_percent_of_volume": {"a": 0.35, "b": 0.33, "c": 0.32}}, "structure": {"cell": {"a": 6, "b": 3.533, "c": 6.788}, "sites": [["Ti", "4c", 0.0234, 0.25, 0.179], ["Co", "4c", 0.1388, 0.25, 0.5626], ["P", "4c", 0.2678, 0.25, 0.8794]], "relaxed_in": "r²SCAN", "starting_structure": "a calculated one from the Materials Project"}, "ground_state": {"method": "r²SCAN", "program": "dft", "energy_above_hull_meV_per_atom": 0, "magnetic_order": "none"}, "notes_on_the_results": {"notes": ["If it's really a metal, free electrons largely hide the infrared lines.", "A separate calculation of its harmonic spectrum, by frozen waves, found no imaginary mode at its own wavevectors."]}, "run_times": {"this_property": ["r²SCAN relaxation in a fixed cell, 6 runs (12 atoms, 600 k-points): from 11 s (1 step) to 21 s (4 steps) on 16 vCPUs (AMD EPYC), summing to 95 s.", "r²SCAN DFPT Γ-point phonons with their ground state, 3 runs (12 atoms, 600 k-points): 23 to 28 min each on 16 vCPUs (AMD EPYC), summing to 74 min.", "Together these used 20 vCPU-hours."]}}